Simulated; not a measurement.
{"formula": "Cs2V4O9", "space_group": "P4_2/m", "property": "Bader charges", "method": {"name": "r²SCAN+U (U = 1 eV on V), with Bader's analysis of the density", "program": "our DFT code", "known_error": "In our tests on over 100 crystals, our DFT code's and VASP's mean charges of an element differed by 0.01 e in the median, and by about 0.3 e at most, in perchlorates, where our DFT code's match a calculation with all the electrons."}, "notes": ["Sites are numbered by element in the order of the structure's list, and are given only where an element's atoms differ by 0.05 e or more.", "A Bader charge is not an oxidation state: in a salt it's usually smaller, and in an alloy it also counts how the atoms share the space.", "Our own script averages the atoms' charges, and gives any maximum of the density on a bond between two like atoms of a non-metal or metalloid to those atoms.", "The remaining notes are on the crystal's structure and ground state.", "r²SCAN+U can choose the wrong magnetic order, or give one to a crystal that really has none.", "A U can give moments to a compound with one d electron that really has none, as it does the metal SrVO₃, and VO₂, whose ions really pair."], "caution": "The crystal's structure or ground state is in some doubt; see the notes after the results.", "structure": {"cell": {"a": 5.731, "c": 15.281}, "sites": [["Cs", "4j", 0.2516, 0.2707, 0], ["V", "8k", 0.1426, 0.2897, 0.2983], ["O", "2e", 0, 0, 0.25], ["O", "8k", 0.1849, 0.621, 0.2828], ["O", "8k", 0.2149, 0.2362, 0.3994]], "relaxed_in": "r²SCAN+U (U = 1 eV on V)", "starting_structure": "a calculated one from the Materials Project"}, "values": {"mean_charges_e": {"Cs": 0.9, "V": 2.1, "O": -1.13}, "charges_of_unlike_sites_e": {"O1": -1.26, "O2": -1.23, "O3": -1.0}, "mean_basin_volumes_Å3": {"Cs": 34.8, "V": 8.1, "O": 16.6}}, "ground_state": {"method": "r²SCAN+U", "program": "our DFT code", "energy_above_hull_meV_per_atom": 0, "magnetic_order": "antiferromagnetic", "kind_of_order_is_decided_in_this_method": false}, "notes_on_the_results": {"notes": ["The remaining notes are on the crystal's structure and ground state.", "The magnetic order is undecided, since the lowest states are too close to rank with confidence."]}, "run_times": {"this_property": ["Our DFT code, r²SCAN+U single point with Bader charges (60 atoms, 75 k-points, spin-polarised): 98 s on 16 vCPUs (AMD EPYC)."]}}